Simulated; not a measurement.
{"formula": "C7NBrF4", "space_group": "Pna2_1", "property": "refractive index and optical absorption", "method": {"name": "r²SCAN+rVV10 by independent particles, moved to HSE06's gap, without excitons, local fields, phonons or spin–orbit coupling", "program": "dft", "known_error": "In our tests on three crystals of molecules or rare-gas atoms the refractive index was 6 to 9% too high, partly because their relaxed cells are denser than the measured ones."}, "notes": ["Local fields, which are strong in a molecule or a molecular ion, would lower the index most along its bonds, and can halve the birefringence.", "The onsets rest on HSE06's gap, which is too narrow in such crystals, and leave out excitons, which lower a real edge and so take back much of that error, or reverse it. In our two tests, that gap lay 0.3 and 0.4 eV above the measured edge of absorption.", "The remaining notes are on the crystal's structure and ground state.", "In a crystal of molecules, the gap in r²SCAN+rVV10 was typically 35 to 45% narrower than by G₀W₀ in our tests."], "structure": {"cell": {"a": 14.193, "b": 8.222, "c": 6.024}, "sites": [["C", "4a", 0.0795, 0.23, 0], ["C", "4a", 0.0908, 0.3673, 0.1299], ["C", "4a", 0.113, 0.0801, 0.0721], ["C", "4a", 0.1336, 0.3574, 0.3385], ["C", "4a", 0.1417, 0.4968, 0.4743], ["C", "4a", 0.1562, 0.0693, 0.2788], ["C", "4a", 0.1665, 0.206, 0.4098], ["N", "4a", 0.1461, 0.6102, 0.5872], ["Br", "4a", 0.1062, 0.8974, 0.8896], ["F", "4a", 0.0366, 0.2438, 0.8047], ["F", "4a", 0.0612, 0.5101, 0.0552], ["F", "4a", 0.1904, 0.9288, 0.3508], ["F", "4a", 0.2101, 0.193, 0.6038]], "relaxed_in": "r²SCAN+rVV10", "starting_structure": "a measured one from the Crystallography Open Database"}, "values": {"refractive_index_at_long_wavelengths": 1.8, "electronic_permittivity": 3.24, "refractive_index_at_589_nm": 1.86, "refractive_index_at_589_nm_by_polarisation": {"along a": 1.57, "along b": 2.07, "along c": 1.91}, "birefringence_at_long_wavelengths": 0.435, "birefringence_at_589_nm": 0.5, "abbe_number": 16, "onset_of_direct_absorption_at_1_per_μm_eV": 4.24, "onset_above_band_gap_eV": 0.02, "onset_of_direct_absorption_at_10_per_μm_eV": 4.32, "direct_absorption_at_589_nm_per_μm": 0, "efficiency_of_an_ideal_solar_cell_0.5_μm_thick_by_direct_absorption_percent": 0.0}, "ground_state": {"method": "r²SCAN+rVV10", "program": "dft", "energy_above_hull_meV_per_atom": 343, "magnetic_order": "none"}, "notes_on_the_results": {"notes": ["Every transition is moved up by 0.77 eV, which makes the least direct gap 4.21 eV, as in HSE06. That is also its band gap.", "The transition across r²SCAN+rVV10's least direct gap, at Γ, is forbidden or nearly so: its Kane energy 2|p|²/m is under 0.01 eV. The first transition at that point whose mean Kane energy is 1 eV or more lies 0.10 eV higher.", "The polarisations' onsets lie close together: their spread, from where one reaches 1 per μm to where all do, is 0.08 eV.", "Up to 11 eV, the mean ε₂, smoothed by 0.1 eV, has 5 peaks, of which the lowest in energy and the most prominent are 7.6 at 4.7 eV, 4.1 at 6.1 eV, 1.2 at 7.7 eV and 5.2 at 9.0 eV.", "The remaining notes are on the crystal's structure and ground state.", "Its volume ends 6% smaller than in the measured structure from which it began. The calculation leaves out thermal and zero-point expansion."]}, "run_times": {"this_property": ["HSE06 single point with band energies (52 atoms, 8 k-points, bands at 4 k-points): 63 s on 16 vCPUs (Intel Xeon).", "r²SCAN+rVV10 single point with independent-particle optics (52 atoms, 24 k-points, 12-point k-mesh for the optics, 288 bands, k·p interpolation between the k-points): 1.7 min on 16 vCPUs (Intel Xeon).", "r²SCAN+rVV10 single point with independent-particle optics (52 atoms, 24 k-points, 1 k-point for the optics, 80 empty bands): 61 s on 16 vCPUs (Intel Xeon).", "Together these used 60 vCPU-minutes."]}}